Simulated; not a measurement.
{"formula": "MoSe2", "space_group": "P-6m2", "property": "infrared spectrum", "method": {"name": "r²SCAN+rVV10, from the harmonic vibrations at Γ and the Born charges, with the response to a field in r²SCAN", "program": "dft", "known_error": "In our tests of r²SCAN on 200 measured infrared and Raman lines of 41 crystals, half of the frequencies were within 1.6% and nine in ten within 7%, soft ones worst, but no intensity was compared with a measurement."}, "notes": ["Only a few kinds of bond are examined in naming a mode's motion, so it may also stretch others.", "The lines are at their harmonic, transverse frequencies. Stability away from Γ wasn't calculated. Intensities are areas, averaged over directions and for a mole of the formula as it's written. A relative one has the largest as 100, and is null where symmetry forbids the line. Brackets give the direction of the field that is absorbed. Only the main shares of the kinetic energy are given.", "The remaining notes are on the crystal's structure and ground state.", "The gap in r²SCAN+rVV10 is typically 20 to 30% too narrow, by our tests."], "caution": "Some of these results are doubtful; see the notes after them.", "structure": {"cell": {"a": 3.302, "c": 7.165}, "sites": [["Mo", "1a", 0, 0, 0], ["Se", "2h", "1/3", "2/3", 0.2314]], "relaxed_in": "r²SCAN+rVV10", "starting_structure": "a calculated one from the Alexandria database"}, "values": {"infrared_active_lines": 2, "strongest_line_cm-1": 288, "its_intensity_km_per_mol": 84.2, "total_intensity_km_per_mol": 87.5, "highest_polar_longitudinal_frequency_cm-1": 355, "lines": [{"frequency_cm-1": 167, "symmetry": "E″", "relative_intensity": null, "raman_active": true, "kinetic_energy": "Se 100%"}, {"frequency_cm-1": 246, "symmetry": "A1′", "relative_intensity": null, "raman_active": true, "kinetic_energy": "Se 100%"}, {"frequency_cm-1": 288, "symmetry": "E′ (⊥ c)", "relative_intensity": 100, "raman_active": true, "kinetic_energy": "Mo 62%, Se 38%", "motion": "stretches Mo–Se"}, {"frequency_cm-1": 354, "symmetry": "A2″ (∥ c)", "relative_intensity": 4, "raman_active": false, "kinetic_energy": "Mo 62%, Se 38%", "motion": "stretches Mo–Se"}]}, "ground_state": {"method": "r²SCAN+rVV10", "program": "dft", "energy_above_hull_meV_per_atom": 26, "magnetic_order": "none"}, "notes_on_the_results": {"notes": ["By symmetry, the optical modes are A1′ + E″, seen in Raman spectra alone; A2″, seen in infrared spectra alone; and E′, seen in both Raman and infrared spectra.", "The Born charges, as means over directions and each element's atoms, are −1.22 for Mo and 0.61 for Se. A line's dipole needn't follow from the mean Born charges, since their principal values run from −1.61 to −0.45 for Mo and from 0.23 to 0.80 for Se.", "In this method a strain lowers the structure's energy, so it is mechanically unstable, and these values are for it undistorted.", "The remaining notes are on the crystal's structure and ground state.", "The crystal lies 26 meV per atom above another structure of this formula, one from the Materials Project in space group R3m.", "Another structure of this formula, one from the Materials Project in space group P6_3/mmc, lies 20 meV per atom below the crystal."]}, "run_times": {"this_property": ["r²SCAN+rVV10 finite-difference Γ-point phonons with their ground state (3 atoms, 256 k-points): 30 s on 4 vCPUs (Intel Xeon).", "r²SCAN DFPT permittivity and Born charges with their ground state (3 atoms, 256 k-points, further k-points of its own for the field's response): 26 s on 4 vCPUs (Intel Xeon).", "Together these used 3.7 vCPU-minutes."]}}